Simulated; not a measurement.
{"compound": "ZnCl2", "formula": "Cl2Zn", "g_per_mol": 136.3, "ligands_with_charges_guessed_from_their_bond_lengths": {"Cl": "[Cl-]"}, "crystal": "The start is a measured structure (Brynestad and Yakel, 1978, Inorganic Chemistry 17 1376; COD 4343817). As it's used here, it's in Pna2_1 and is made of an endless framework, with 4 Cl2Zn in a primitive cell.", "method": "Plane-wave PAW DFT in VASP 6.6.1, at 520 eV, without spin–orbit coupling. rev-vdW-DF2 relaxed the crystal, with its cell and in its starting symmetry unless a mode at Γ proved clearly unstable, and the free molecule. r²SCAN-D4, r²SCAN+rVV10 and, in all but the dearest crystals, PBE0-D4 are single points on those structures. The compound is taken to stay this crystal and to evaporate whole: melting, other crystal forms, the loss of a ligand and decomposition weren't calculated, so a value doesn't show that it can be sublimed. Each molecule is in a cube that keeps it over 9 Å from its images, with a dipole correction. The crystal's k-mesh is 3×3×2 for its energies, in a primitive cell of 6.1×6.4×7.5 Å. PBE0's exact exchange is cut off at 7 Å in both phases. No other size of molecule was tried in the vapour. Every method shares rev-vdW-DF2's harmonic vibrations. The crystal has no thermal expansion or disorder, which overstates the entropy of sublimation and the pressure. The gas is ideal, with one conformer and any mirror image. Above its melting point the real pressure is the liquid's, which is lower. The vibrations come from finite differences, of 0.015 Å in the gas and 0.015 Å in the crystal, in a cell of 48 atoms at one k-point, with Phonopy and no dipole–dipole correction. Imaginary modes count as real, and none as under 8 cm⁻¹.", "known_errors": ["In a check against measurements, rev-vdW-DF2 met our marks for enthalpies and temperatures, but missed our mark for changes between like compounds. They're mostly halides, carbonyls, cyclopentadienyls and β-diketonates, with no amide or alkoxide. Some vibrations, single points and gases' shapes were redone after its first scores.", "On 69 measured crystals the enthalpy's mean error was 13% in rev-vdW-DF2, 13% in r²SCAN-D4, 19% in r²SCAN+rVV10 and 11% in PBE0-D4, with biases of +8%, +3%, +17% and +3%. Part of that is the measurements', as two of one compound differ by 13% on average, in the 39 that have several. In rev-vdW-DF2 the change between 92 like pairs was off by 14 kJ/mol (81% of its mean size), with the right sign in 40 of the 53 changes of 10 kJ/mol or more.", "On 29, the kelvins at which a measured pressure is reached were off by 8%, 12%, 8% and 12%, in that order of methods, and the pressures by a mean 1.0, 1.6, 1.0 and 1.7 powers of ten. For the 16 metal-organics, hypothetical packings included, log10 of the calculated pressure over the measured one averaged +1.2, +1.9, +0.1 and +2.4, and 9 M(acac)3's entropies of sublimation were 12 to 20% too high, which r²SCAN+rVV10's high enthalpies offset.", "Hypothetical packings were off by 24% in 25 enthalpies and 15% in 6 temperatures, in rev-vdW-DF2. The worst temperature, ZrBr4's, was off by -44%.", "A second DFT program, our DFT code, repeated 44 early crystals' static energies on the same structures. It differed by a mean 1.5% in r²SCAN+rVV10, but was always lower in rev-vdW-DF2: by 4 to 7% for compounds with carbon, and by up to 18% for halides.", "In small crystals, 680 eV (six tested) or finer grids (five) moved the static energies by 0.6% at most. Another 3 Å on the least vacuum and the mesh's least repeat (eleven) moved them by up to 0.3%, or 2% in SbI3. A larger cell for the vibrations moved six crystals' entropies by up to 1.6%, and their lowest optical modes by up to 7%, but in 39 whose first cell had forces of over 0.04 eV/Å it moved the entropy by up to 6%, and in 17 of those a low mode by 10 to 58%. ", "For a random 30 early molecules of over 35 atoms, a longer search of the gas's shapes, from another seed, gained at most 0.6 kJ/mol (0.3% of the static energy). "], "spin": {"net_unpaired_electrons": "0", "about": "No other spin of the crystal's own molecule was calculated."}, "sublimation": [{"change": "ZnCl2, crystal → ZnCl2, gas", "static_energy_kJ_per_mol": {"rev-vdW-DF2": 130.1, "r²SCAN-D4": 147.8, "r²SCAN+rVV10": 155.4, "PBE0-D4": 146.5, "range": "25.3 kJ/mol, 17% of their mean size"}, "enthalpy_at_298_K_kJ_per_mol": {"rev-vdW-DF2": 126.7, "r²SCAN-D4": 144.4, "r²SCAN+rVV10": 152.0, "PBE0-D4": 143.0, "range": "25.3 kJ/mol, 18% of their mean size"}, "entropy_at_298_K_and_1_bar_J_per_mol_K": 165, "zero_point_change_kJ_per_mol": -2.4}, {"change": "2 ZnCl2, crystal → Zn2Cl4 (the dimer), gas", "static_energy_kJ_per_mol": {"rev-vdW-DF2": 188.9, "r²SCAN-D4": 204.1, "r²SCAN+rVV10": 215.8, "PBE0-D4": 206.5, "range": "26.9 kJ/mol, 13% of their mean size"}, "enthalpy_at_298_K_kJ_per_mol": {"rev-vdW-DF2": 184.0, "r²SCAN-D4": 199.2, "r²SCAN+rVV10": 210.9, "PBE0-D4": 201.6, "range": "26.9 kJ/mol, 14% of their mean size"}, "entropy_at_298_K_and_1_bar_J_per_mol_K": 216, "zero_point_change_kJ_per_mol": -3.5}], "vapour_pressure_over_the_crystal": {"°C": [25, 250, 300, 350], "log10_Pa": {"r²SCAN-D4": [-11.7, 0.3, 1.4], "r²SCAN+rVV10": [-13.0, -1.6, -0.3, 0.7], "PBE0-D4": [-11.4, -0.7, 0.5, 1.5]}, "K_at_which_it_is_133_Pa_(1_Torr)": {"rev-vdW-DF2": 582, "r²SCAN-D4": 665, "r²SCAN+rVV10": 701, "PBE0-D4": 659, "range": "119 K, 18% of their mean size"}, "share_of_the_molecules_there": {"ZnCl2": {"rev-vdW-DF2": 1.0, "r²SCAN-D4": 0.98, "r²SCAN+rVV10": 0.98, "PBE0-D4": 0.99}, "Zn2Cl4 (the dimer)": {"rev-vdW-DF2": 0.0029, "r²SCAN-D4": 0.019, "r²SCAN+rVV10": 0.015, "PBE0-D4": 0.0088}}}, "parts_of_the_first_static_energy_kJ_per_mol": {"the_D4_term_of_r²SCAN-D4": 21.4, "the_D4_term_of_PBE0-D4": 49.4}, "in_rev-vdW-DF2": {"crystal": {"density_g_per_cm3": 3.058, "lowest_optical_modes_at_Γ_cm-1": "46 49 57 60 73 77 84 85 85 93 95 101", "space_group": "Pna2_1", "hall_symbol": "P 2c -2n", "cell_Å_and_degrees": [6.42, 7.537, 6.117, 90.0, 90.0, 90.0], "fractional_sites": "Zn 0.0842 0.1247 0.3746; Cl 0.4196 0.1254 0.5009; Cl 0.0763 0.1271 0.9995"}, "gas": {"ZnCl2": {"search": "The learned potential OrbMol-v2 relaxed 16 shaken starts, with its groups turned and its ligands swung about the metal. DFT relaxed the shape that it has in the crystal's start, and the potential's lowest. They ended within 0.3 kJ/mol.", "net_unpaired_electrons": 0, "ligand_atoms_at_bonding_distance": "Zn has 2 Cl", "dipole_D": 0.0, "symmetry_within_0.3_Å": {"symmetry_number": 2}, "lowest_modes_cm-1": "107 107 352 504", "structure_Å": "Zn 0.000 0.000 0.000; Cl -1.301 1.162 -1.116; Cl 1.302 -1.161 1.116"}, "Zn2Cl4 (the dimer)": {"search": "The learned potential OrbMol-v2 relaxed 32 shaken starts, with its groups turned and its ligands swung about the metal. DFT relaxed the shape that it has in the crystal's start, and the potential's lowest. They ended within 0.3 kJ/mol.", "net_unpaired_electrons": 0, "ligand_atoms_at_bonding_distance": "Zn has 3 Cl (×2)", "dipole_D": 0.0, "symmetry_within_0.3_Å": {"symmetry_number": 4}, "lowest_modes_cm-1": "25 54 63 88 112 121 217 254 279 295 419 432", "structure_Å": "Zn -0.989 0.909 -0.800; Zn 0.989 -0.909 0.800; Cl -2.316 2.129 -1.872; Cl 2.316 -2.129 1.872; Cl 0.275 -0.911 -1.375; Cl -0.275 0.911 1.375"}}}, "run_times": ["rev-vdW-DF2 relaxation of a crystal and its cell in VASP (12 atoms): 83 s on 16 vCPUs (AMD EPYC).", "rev-vdW-DF2 force constants of a crystal by finite differences in VASP (48 atoms): 765 s on 16 vCPUs (AMD EPYC).", "phonons and free energies from the force constants, in Phonopy (12 atoms): 3 s on 4 vCPUs (AMD EPYC).", "single points on a crystal, up to r²SCAN+rVV10, in VASP (12 atoms): 115 s on 16 vCPUs (AMD EPYC).", "single points on a crystal, up to PBE0, in VASP (12 atoms): 419 s on 16 vCPUs (AMD EPYC).", "a search of a molecule's shapes, with the learned potential OrbMol-v2, 2 runs (3 to 6 atoms): 12 to 19 s each on 8 vCPUs (AMD EPYC).", "rev-vdW-DF2 relaxation of a molecule in VASP, 4 runs (3 to 6 atoms): 80 to 407 s each on 16 vCPUs (AMD EPYC).", "rev-vdW-DF2 force constants of a molecule by finite differences in VASP, 2 runs (3 to 6 atoms): 504 to 688 s each on 16 vCPUs (AMD EPYC).", "single points on a molecule, up to r²SCAN+rVV10, in VASP, 2 runs (3 to 6 atoms): 190 to 212 s each on 16 vCPUs (AMD EPYC, Intel Xeon).", "single points on a molecule, up to PBE0, in VASP, 2 runs (3 to 6 atoms): 60 to 103 s each on 16 vCPUs (AMD EPYC)."]}